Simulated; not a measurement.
{"formula": "IrSeI", "space_group": "C2/m", "property": "spin–orbit splittings at the band edges", "method": {"name": "r²SCAN with spin–orbit coupling", "program": "dft", "known_error": "In our tests on 11 semiconductors with no atom heavier than tellurium, r²SCAN's split-off energies were typically 5% under the measured ones (in Carrier and Wei, arXiv:cond-mat/0403409), while its gaps are usually too narrow, and its spin splittings have had only one test against measurement (Sakano et al., arXiv:1205.3005)."}, "notes": ["The bands, and so the gap, were made self-consistent with spin–orbit coupling, with no atom moved.", "The crystal has an inversion, which with time reversal keeps every level twofold, so no band's spins are split.", "Coordinates of k are in the reciprocal axes of the conventional cell."], "caution": "The crystal's structure or ground state is in some doubt; see the notes after the results.", "values": {"r²SCAN_gap_without_the_coupling_eV": 0.97, "r²SCAN_gap_with_the_coupling_eV": 0.91, "valence_top_at": "near k = (0.97, 0, −0.39)", "conduction_bottom_at": "zone-boundary point k = (1, 0, −0.5)", "valence_spin_splitting_meV": 0, "valence_spin_splitting_coefficient_α_eV_Å": 0, "conduction_spin_splitting_meV": 0, "conduction_spin_splitting_coefficient_α_eV_Å": 0}, "structure": {"cell": {"a": 13.936, "b": 3.766, "c": 6.703, "beta": 120.42}, "sites": [["Ir", "4i", 0.2486, 0, 0.2324], ["Se", "4i", 0.3533, 0, 0.029], ["I", "4i", 0.1246, 0, 0.4454]], "relaxed_in": "r²SCAN+rVV10", "starting_structure": "a guess, made by putting other elements into a structure that a learned potential had relaxed, and scaling its cell"}, "ground_state": {"method": "r²SCAN+rVV10", "program": "dft", "energy_above_hull_meV_per_atom": 65, "magnetic_order": "none"}, "notes_on_the_results": {"notes": ["Without the coupling, neither edge is a threefold level that lies clear of the other bands, so no split-off energy is given.", "The remaining notes are on the crystal's structure and ground state.", "In our tests on compounds of Rh, Ir, Pd, Pt or Au with oxygen or a halogen, so narrow a gap in r²SCAN+rVV10 was typically 45 to 65% narrower than HSE06's, which may itself be too wide."]}, "run_times": {"this_property": ["r²SCAN single point, 2 runs (6 atoms): 8 s (60 k-points) and 21 s (240 k-points) on 4 vCPUs (Intel Xeon).", "r²SCAN single point with band energies, 4 runs (6 atoms, 60 k-points): from 9 s (bands at 11 k-points) to 17 s (bands at 114 k-points) on 4 vCPUs (Intel Xeon), summing to 50 s.", "r²SCAN+SOC single point with band energies (6 atoms, 60 k-points, with a search for the band edges over many further k-points): 13 s on 16 vCPUs (Intel Xeon).", "Together these used 8.7 vCPU-minutes."]}}